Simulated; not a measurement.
{"formula": "Tl3Cu2F7", "space_group": "I4/mmm", "property": "band gap", "method": {"name": "HSE06, without phonons or spin–orbit coupling", "program": "dft", "known_error": "In our tests on 44 magnetic insulators of 3d metals, HSE06 missed the measured gap, mostly an edge of absorption, by 0.7 eV on average, and was usually too wide."}, "notes": ["Spin–orbit coupling, which is left out, may narrow this gap.", "In our tests on 202 insulators with thallium, it took 0.15 eV off the gap in the median, and up to 1.0.", "Excitations within a partly filled d shell can absorb light far below this gap.", "HSE06 with spin–orbit coupling isn't set up here for magnets.", "Coordinates of k are in the reciprocal axes of the conventional cell.", "The remaining notes are on the crystal's structure and ground state.", "Without a U, r²SCAN can turn an insulating oxide or halide with moments into a metal.", "r²SCAN can give a metal moments that are too large, or that the real one lacks, and can choose the wrong order."], "caution": "The crystal's structure or ground state is in some doubt; see the notes after the results.", "structure": {"cell": {"a": 4.185, "c": 21.376}, "sites": [["Tl", "2a", 0, 0, 0], ["Tl", "4e", 0, 0, 0.1822], ["Cu", "4e", 0, 0, 0.4085], ["F", "2b", 0, 0, 0.5], ["F", "4e", 0, 0, 0.3205], ["F", "8g", 0, 0.5, 0.0929]], "relaxed_in": "r²SCAN", "starting_structure": "a calculated one from the Alexandria database"}, "values": {"band_gap_eV": 2.8, "gap_type": "indirect", "valence_top_at": "zone-boundary point k = (0.5, 0.5, 0)", "conduction_bottom_at": "zone-boundary point k = (0, 0, 1)", "least_direct_gap_eV": 3.3, "least_direct_gap_at": "zone-boundary point k = (0, 0, 1)", "band_gap_with_spin_orbit_eV": null, "sizes_of_the_largest_moments_within_atomic_spheres_μB": {"Cu": 0.82}}, "ground_state": {"method": "r²SCAN", "program": "dft", "energy_above_hull_meV_per_atom": 25, "band_gap_eV": 0.0, "band_gap_with_spin_orbit_eV": 0.0, "magnetic_order": "antiferromagnetic"}, "notes_on_the_results": {"notes": ["The structure was relaxed as a metal's, since r²SCAN leaves it no gap.", "The remaining notes are on the crystal's structure and ground state.", "The Cu ions lie on a symmetry axis and, by a rough count from the net moment, may have their d level partly filled, and no run started from a Jahn–Teller distortion that alternates from ion to ion. So r²SCAN could have missed a gap that needs such a distortion, or an order of the orbitals or charges."]}, "run_times": {"this_property": ["HSE06 single point with band energies (12 atoms, 147 k-points, bands at 3 k-points, spin-polarised): 48 s on 16 vCPUs (AMD EPYC)."]}}